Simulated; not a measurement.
{"formula": "V5W5Si6", "space_group": "Amm2", "property": "relaxed structure and formation energy", "method": {"name": "r²SCAN", "program": "dft", "known_error": "On magnetic metals in our tests, it missed measured formation enthalpies by 0.08 eV per atom and volumes by 2% on average. Its competing phases and elements may have used any of our builds. Put on one zero, their energies agreed within 0.13 meV per atom in nine of ten, but about one magnetic run in fifty ended in another state."}, "notes": ["A learned potential took the relaxation's first steps, and DFT finished it. No distortion of lower symmetry was looked for, except any that an order of spins or orbitals brings, so the crystal may be unstable against one.", "The values with spin–orbit coupling rest on a further run, with no atom moved and the spins started along c. All the others leave it out.", "The hull is built from a list of measured and predicted phases of these elements, in the same method. Most of those were relaxed by a learned potential and then loosely by DFT, which in a few left the potential's cell as it was.", "In our tests the cohesive energies of 22 transition metals missed by 0.4 eV per atom on average, and a compound carries its elements' errors in proportion.", "The states at the Fermi level are averaged over about 0.1 eV.", "A label such as V1 counts that element's sites, in the structure's order.", "The formation energy is relative to bcc V, bcc W and diamond Si.", "r²SCAN can give a metal moments that are too large, or that the real one lacks, and can choose the wrong order."], "caution": "Some of these results are doubtful; see the notes after them.", "structure": {"cell": {"a": 4.832, "b": 12.405, "c": 7.171}, "sites": [["V", "2a", 0, 0, 0], ["V", "8f", 0.2491, 0.1673, 0.2596], ["W", "2b", 0.5, 0, 0.5195], ["W", "4d", 0, 0.1205, 0.6362], ["W", "4e", 0.5, 0.1196, 0.8798], ["Si", "2a", 0, 0, 0.351], ["Si", "2b", 0.5, 0, 0.1614], ["Si", "4d", 0, 0.1983, 0.9607], ["Si", "4e", 0.5, 0.2019, 0.557]], "relaxed_in": "r²SCAN", "before_relaxation": {"source": "a calculated one from the Alexandria database", "space_group": "Amm2", "cell": {"a": 4.867, "b": 12.472, "c": 7.212}, "sites": [["V", "2a", 0, 0, 0], ["V", "8f", 0.2488, 0.1671, 0.2589], ["W", "2b", 0.5, 0, 0.5183], ["W", "4d", 0, 0.12, 0.6368], ["W", "4e", 0.5, 0.1193, 0.8793], ["Si", "2a", 0, 0, 0.3508], ["Si", "2b", 0.5, 0, 0.1606], ["Si", "4d", 0, 0.1984, 0.9602], ["Si", "4e", 0.5, 0.2018, 0.5568]]}}, "values": {"formation_energy_eV_per_atom": -0.447, "energy_above_hull_meV_per_atom": 0, "cohesive_energy_eV_per_atom": 6.15, "band_gap_eV": 0.0, "states_at_fermi_level_per_eV_per_atom": 0.66, "unenhanced_sommerfeld_coefficient_mJ_per_K2_per_mol_of_atoms": 1.55, "density_g_per_cm3": 10.37, "volume_Å3_per_atom": 13.43, "magnetic_order": "antiferromagnetic", "kind_of_order_is_decided_in_this_method": false, "net_moment_μB_per_formula_unit": 0.0, "formation_energy_with_spin_orbit_eV_per_atom": -0.437, "band_gap_with_spin_orbit_eV": 0.0, "states_at_fermi_level_with_spin_orbit_per_eV_per_atom": 0.66, "dimensions_of_bonding": 3, "is_polar": true, "nearest_neighbours_Å": {"V–V": 2.41, "V–Si": 2.48, "W–Si": 2.51}, "neighbours": {"V1": "5 Si (2 at 2.48, 1 at 2.52 and 2 at 2.68 Å), 6 W (4 at 2.96 and 2 at 3.01 Å) and 4 V at 3.04 Å", "V2": "3 V (1 at 2.41, 1 at 2.42 and 1 at 3.04 Å), 6 Si (4 at 2.49, 1 at 2.50 and 1 at 2.51 Å) and 5 W (1 at 3.01, 2 at 3.03 and 2 at 3.04 Å)", "W1": "5 Si (2 at 2.52, 1 at 2.57 and 2 at 2.70 Å), 6 W (4 at 2.96 and 2 at 2.98 Å) and 4 V at 3.04 Å", "W2": "5 Si at 2.52 to 2.68 Å, 5 W (2 at 2.96, 2 at 2.98 and 1 at 2.99 Å) and 5 V (3 at 3.01 and 2 at 3.03 Å)", "W3": "5 Si at 2.51 to 2.67 Å, 6 V (2 at 2.96, 2 at 3.03 and 2 at 3.04 Å) and 4 W (1 at 2.97 and 3 at 2.98 Å)", "Si1 and Si3": "5 V at 2.48 to 2.52 Å, 4 W at 2.52 to 2.70 Å and 2 Si at 2.77 to 2.80 Å", "Si2": "6 V (4 at 2.50 and 2 at 2.68 Å), 3 W (2 at 2.51 and 1 at 2.57 Å) and 2 Si at 2.77 Å", "Si4": "4 V at 2.49 Å, 5 W at 2.52 to 2.68 Å and 2 Si at 2.80 Å"}, "lowest_mixture_of_other_formulas": [{"formula": "V3W2Si3", "space_group": "Ibam", "share_of_atoms": 0.75, "formation_energy_eV_per_atom": -0.484, "structure_is_by_analogy": true}, {"formula": "VW4Si3", "space_group": "I4/mcm", "share_of_atoms": 0.25, "formation_energy_eV_per_atom": -0.3, "structure_is_by_analogy": true}], "energy_above_that_mixture_meV_per_atom": -9}, "notes_on_the_results": {"notes": ["Another structure of this formula, one from the Materials Project in space group Cm, lies 41 meV per atom above the crystal.", "The relaxed crystal is itself among the listed phases, one from Alexandria.", "The magnetic order is undecided, since the lowest states are too close to rank with confidence."]}, "run_times": {"relaxation_and_ground_state": ["The learned potential PET-OMat, first guess at the structure, which DFT may not use (16 atoms): 12 s on 4 vCPUs (AMD EPYC).", "r²SCAN single point, 2 runs (16 atoms): 19 s (160 k-points, light settings) and 27 s (48 k-points, spin-polarised) on 4 vCPUs (AMD EPYC).", "r²SCAN single point, 15 runs (spin-polarised): from 14 s (16 atoms, 150 k-points, light settings) to 84 s (32 atoms, 245 k-points) on 16 vCPUs (AMD EPYC), summing to 8.3 min.", "r²SCAN relaxation (16 atoms, 168 k-points, spin-polarised, 5 steps): 37 s on 16 vCPUs (AMD EPYC).", "r²SCAN single point with band energies (32 atoms, 245 k-points, bands at 106 k-points, spin-polarised): 3.0 min on 16 vCPUs (AMD EPYC).", "r²SCAN single point with density of states (32 atoms, 48 k-points, 384-point k-mesh for the density of states, spin-polarised): 81 s on 16 vCPUs (AMD EPYC).", "r²SCAN+SOC single point with density of states (32 atoms, 48 k-points, 384-point k-mesh for the density of states): 2.9 min on 16 vCPUs (AMD EPYC).", "Together these used 4.4 vCPU-hours."]}}